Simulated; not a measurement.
{"formula": "KH2PO4", "space_group": "P2_1/c", "property": "relaxed structure and formation energy", "method": {"name": "r²SCAN", "program": "dft", "known_error": "On oxides and halides in our tests, it missed measured formation enthalpies by 0.07 eV per atom and volumes by 1% on average. Its competing phases and elements may have used any of our builds. Put on one zero, their energies agreed within 0.13 meV per atom in nine of ten, but about one magnetic run in fifty ended in another state."}, "notes": ["A learned potential took the relaxation's first steps, and DFT finished it. No distortion of lower symmetry was looked for, except any that an order of spins or orbitals brings, so the crystal may be unstable against one.", "The hull is built from a list of measured and predicted phases of these elements, in the same method. Most of those were relaxed by a learned potential and then loosely by DFT, which in a few left the potential's cell as it was.", "The formation energy leaves out zero-point energy, which matters with so much hydrogen.", "A label such as H1 counts that element's sites, in the structure's order.", "The formation energy is relative to bcc K, H₂ molecules, black P (measured enthalpies usually start from red P or else from white P, which lies higher) and O₂ molecules.", "The gap in r²SCAN is typically 20 to 30% too narrow, by our tests."], "values": {"formation_energy_eV_per_atom": -1.952, "energy_above_hull_meV_per_atom": 12, "cohesive_energy_eV_per_atom": 4.49, "band_gap_eV": 6.19, "gap_is_direct": false, "least_direct_gap_eV": 6.26, "density_g_per_cm3": 2.35, "volume_Å3_per_atom": 12.04, "magnetic_order": "none", "dimensions_of_bonding": 3, "is_polar": false, "nearest_neighbours_Å": {"H–O": 1.03, "P–O": 1.51, "K–O": 2.7}, "neighbours": {"K": "8 O at 2.70 to 3.33 Å [1 more O at 3.60 Å]", "H1 and H2": "2 O at 1.19 to 1.20 Å (180° apart)", "H3": "1 O at 1.03 Å, facing 1 O at 1.50 Å (O–H···O 177°)", "P": "4 O at 1.51 to 1.58 Å", "O1": "1 H at 1.20 Å, 1 P at 1.55 Å and 2 K at 2.79 and 3.06 Å", "O2": "1 H at 1.50 Å (bonded to another atom), 1 P at 1.51 Å and 2 K at 2.80 Å", "O3": "1 H at 1.03 Å, 1 P at 1.58 Å and 2 K at 2.89 and 2.95 Å", "O4": "1 H at 1.19 Å, 1 P at 1.54 Å and 2 K at 2.70 and 3.33 Å"}, "shortest_distances_of_other_pairs_Å": {"K–P": 3.44}, "lowest_mixture_of_other_formulas": [{"formula": "K4(H2P2O7)2·H2O", "space_group": "C2/c", "share_of_atoms": 0.906, "formation_energy_eV_per_atom": -2.033, "structure_is_from": "the Materials Project"}, {"formula": "H2O", "space_group": "Cmc2_1", "share_of_atoms": 0.094, "formation_energy_eV_per_atom": -1.045, "structure_is_from": "the Materials Project"}], "energy_above_that_mixture_meV_per_atom": -11}, "measured": ["Measured on KH2PO4 (tetragonal paraelectric, I-42d): band gap 7.6 eV.", "Measured on KH2PO4 (I-42d): band gap 6.95 eV (298 K).", "Measured on KH2PO4 (I-42d): band gap 7.0 eV (298 K).", "Measured on KH2PO4 (I-42d): density 2.34 g/cm³ (single crystal, 293 K).", "Measured on KH2PO4 (tetragonal, I-42d): density 2.3 g/cm³.", "Measured on KH2PO4 (I-42d): density 2.34 g/cm³ (single crystal).", "Measured on KH2PO4 (I-42d): formation enthalpy -1568.3 kJ/mol, or -2.0318 eV/atom (298 K).", "Measured on KH2PO4 (I-42d): formation enthalpy -362.7 kcal/mol (298 K).", "Measured on KP(HO2)2 (I-42d): formation enthalpy -1568 kJ/mol (298.15 K, National Bureau of Standards evaluation).", "Measured on KH2PO4 (I-42d): optical gap 7.0 eV (approximate one-photon absorption edge).", "Measured on KPH2O4 (Fdd2): volume 11.85 Å³/atom (diffraction)."], "structure": {"cell": {"a": 6.169, "b": 4.479, "c": 13.956, "beta": 92.02}, "sites": [["K", "4e", 0.2339, -0.0076, 0.3709], ["H", "2a", 0, 0, 0], ["H", "2b", 0.5, 0, 0], ["H", "4e", 0.2637, 0.4828, 0.188], ["P", "4e", 0.2603, 0.0224, 0.1256], ["O", "4e", 0.103, 0.1683, 0.0506], ["O", "4e", 0.154, 0.7179, 0.6839], ["O", "4e", 0.3434, 0.2181, 0.6938], ["O", "4e", 0.4611, 0.6032, 0.5764]], "relaxed_in": "r²SCAN", "before_relaxation": {"source": "a calculated one from the Materials Project", "space_group": "P2_1/c", "cell": {"a": 6.201, "b": 4.56, "c": 14.486, "beta": 92.03}, "sites": [["K", "4e", 0.233, 0.0117, 0.3658], ["H", "2a", 0, 0, 0], ["H", "2b", 0.5, 0, 0], ["H", "4e", 0.2607, 0.506, 0.184], ["P", "4e", 0.2609, 0.0373, 0.1246], ["O", "4e", 0.0956, 0.1673, 0.0519], ["O", "4e", 0.1634, 0.7052, 0.6831], ["O", "4e", 0.3359, 0.2012, 0.6903], ["O", "4e", 0.4662, 0.5779, 0.5775]]}}, "notes_on_the_results": {"notes": ["The crystal lies 12 meV per atom above another structure of this formula, a measured one (COD 1008175) in space group Fdd2. That structure has a formation energy of −1.964 eV per atom and 12.1 Å³ per atom, and is listed with 16 atoms in its primitive cell. On its own mesh of k-points, that structure's gap is 6.3 eV in r²SCAN.", "No moments survive from a start with parallel spins.", "The band gap is indirect, from a point near k = (0.49, 0.29, −0.07) to Γ. The least direct gap lies at Γ. Here k is in the reciprocal axes of the conventional cell."]}, "run_times": {"relaxation_and_ground_state": ["The learned potential PET-MAD, first guess at the structure, which DFT may not use (32 atoms): 26 s on 4 vCPUs (AMD EPYC).", "r²SCAN single point, 2 runs (32 atoms): 8 s (24 k-points, spin-polarised) and 11 s (96 k-points) on 16 vCPUs (AMD EPYC).", "r²SCAN relaxation (32 atoms, 24 k-points, 8 steps): 11 s on 16 vCPUs (AMD EPYC).", "r²SCAN single point with band energies, 3 runs (32 atoms, 24 k-points): from 8 s (bands at 20 k-points) to 14 s (bands at 69 k-points) on 16 vCPUs (AMD EPYC), summing to 30 s.", "Together these used 18 vCPU-minutes."]}}